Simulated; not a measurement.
{"formula": "TaClF8", "space_group": "Pcca", "property": "phonon spectrum", "method": {"name": "harmonic phonons by finite displacements in r²SCAN+rVV10", "program": "Our DFT code for the forces and phonopy 4.13 for the interpolation, with our own scripts for the force constants and sums", "known_error": "In our tests of r²SCAN, 11 of 136 crystals with a measured structure had an imaginary mode, and in 7 crystals whose lowest mode was at 20i to 73i cm⁻¹, VASP's lay within 9 cm⁻¹ of it."}, "notes": ["The force constants are from frozen waves at 8 distinct wavevectors, on a superlattice that is at least 11 Å across.", "The LO–TO splitting is from Born charges and ε∞ found by perturbation theory in our DFT code with r²SCAN.", "The zone's boundary is listed only where a wave doubles the cell.", "The low modes, which move whole molecules or free atoms against one another, weren't tested against measurement.", "The dispersion's lines are in the reciprocal axes of the conventional cell, and run from Γ up to the wave that doubles the primitive cell. A point with * is interpolated, which is least sure for the lowest branches, and can make a real mode imaginary. At ζ = 0 the longitudinal modes have their shift for that direction. Only the lowest and the highest modes are listed, and … stands for the rest.", "A negative frequency is an imaginary one.", "Wavevectors q are in the reciprocal axes of the conventional cell.", "The values leave out spin–orbit coupling.", "The remaining notes are on the crystal's structure and ground state.", "In a crystal of molecules, the gap in r²SCAN+rVV10 was typically 35 to 45% narrower than by G₀W₀ in our tests."], "caution": "Some of these results are doubtful; see the notes after them.", "structure": {"cell": {"a": 9.674, "b": 5.757, "c": 10.347}, "sites": [["Ta", "4c", 0, 0.3976, 0.25], ["Cl", "4d", 0.25, 0, 0.0326], ["F", "8f", 0.1016, 0.3718, 0.4051], ["F", "8f", 0.1204, 0.3791, 0.6847], ["F", "8f", 0.116, 0.144, 0.1804], ["F", "8f", 0.1475, 0.1118, 0.9283]], "relaxed_in": "r²SCAN+rVV10", "starting_structure": "a measured one from the Crystallography Open Database"}, "values": {"has_imaginary_modes": true, "most_imaginary_frequency_cm-1": -23, "most_imaginary_at": "Γ", "highest_frequency_cm-1": 780, "optical_frequencies_at_gamma_cm-1": [-23, 10, 22, 30, 37, 37, 46, 51, 54, 55, 58, 58, 60, 60, 61, 66, 68, 72, 72, 76, 81, 81, 84, 87, 87, 89, 96, 111, 118, 120, 121, 122, 126, 129, 129, 133, 140, 141, 142, 149, 150, 152, 158, 168, 169, 170, 178, 180, 185, 189, 190, 196, 203, 207, 208, 218, 220, 228, 229, 233, 234, 236, 241, 241, 248, 250, 254, 268, 273, 273, 274, 275, 276, 278, 284, 289, 291, 291, 295, 303, 307, 367, 367, 370, 377, 417, 418, 463, 482, 483, 486, 498, 522, 600, 611, 616, 628, 632, 637, 639, 649, 649, 650, 682, 686, 709, 712, 713, 715, 729, 735, 743, 749, 750, 764, 766, 780], "frequencies_at_zone_boundary_cm-1": {"q = (0, 0, 1/2)": [5, 5, 24, 24, 28, 28, 35, 35, 39, 39, 44, 44, 57, 57, 57, 57, 62, 62, 68, 68, 69, 69, 78, 78, 84, 84, 86, 86, 93, 93, 116, 116, 119, 119, 123, 123, 131, 131, 136, 136, 142, 142, 146, 146, 161, 161, 163, 163, 176, 176, 181, 181, 192, 192, 200, 200, 207, 207, 224, 224, 229, 229, 234, 234, 238, 238, 249, 249, 255, 255, 271, 271, 274, 274, 274, 274, 284, 284, 291, 291, 292, 292, 305, 305, 368, 368, 376, 376, 418, 418, 472, 472, 490, 490, 529, 529, 608, 608, 632, 632, 634, 634, 649, 649, 659, 659, 683, 683, 710, 710, 714, 714, 731, 731, 755, 755, 758, 758, 780, 780], "q = (1/2, 0, 0)": [19, 19, 22, 22, 28, 28, 42, 42, 42, 42, 44, 44, 50, 50, 58, 58, 59, 59, 69, 69, 72, 72, 74, 74, 82, 82, 87, 87, 100, 100, 107, 107, 118, 118, 125, 125, 136, 136, 138, 138, 144, 144, 150, 150, 161, 161, 170, 170, 170, 170, 179, 179, 198, 198, 205, 205, 215, 215, 215, 215, 226, 226, 230, 230, 243, 243, 245, 245, 262, 262, 262, 262, 276, 276, 279, 279, 281, 281, 282, 282, 301, 301, 304, 304, 367, 367, 373, 373, 436, 436, 485, 485, 492, 492, 504, 504, 611, 611, 626, 626, 630, 630, 640, 640, 666, 666, 682, 682, 712, 712, 714, 714, 739, 739, 750, 750, 766, 766, 773, 773], "q = (1/2, 1/2, 0)": [25, 25, 37, 37, 40, 40, 45, 45, 47, 47, 54, 54, 56, 56, 58, 58, 65, 65, 73, 73, 81, 81, 81, 81, 83, 83, 93, 93, 102, 102, 103, 103, 112, 112, 117, 117, 137, 137, 138, 138, 146, 146, 147, 147, 161, 161, 167, 167, 174, 174, 179, 179, 188, 188, 196, 196, 220, 220, 221, 221, 229, 229, 230, 230, 242, 242, 249, 249, 256, 256, 258, 258, 274, 274, 276, 276, 279, 279, 288, 288, 301, 301, 304, 304, 367, 367, 371, 371, 434, 434, 436, 436, 512, 512, 521, 521, 608, 608, 621, 621, 630, 630, 651, 651, 659, 659, 660, 660, 711, 711, 714, 714, 742, 742, 747, 747, 752, 752, 766, 766], "q = (1/2, 0, 1/2)": [31, 31, 31, 31, 31, 31, 31, 31, 43, 43, 43, 43, 56, 56, 56, 56, 61, 61, 61, 61, 72, 72, 72, 72, 87, 87, 87, 87, 104, 104, 104, 104, 121, 121, 121, 121, 135, 135, 135, 135, 148, 148, 148, 148, 163, 163, 163, 163, 176, 176, 176, 176, 202, 202, 202, 202, 215, 215, 215, 215, 228, 228, 228, 228, 243, 243, 243, 243, 262, 262, 262, 262, 277, 277, 277, 277, 282, 282, 282, 282, 303, 303, 303, 303, 370, 370, 370, 370, 448, 448, 448, 448, 507, 507, 507, 507, 623, 623, 623, 623, 635, 635, 635, 635, 670, 670, 670, 670, 713, 713, 713, 713, 744, 744, 744, 744, 770, 770, 770, 770], "q = (0, 1/2, 0)": [33, 34, 35, 36, 39, 41, 43, 46, 49, 50, 51, 52, 52, 56, 57, 62, 65, 65, 65, 68, 71, 74, 74, 81, 81, 95, 96, 100, 103, 106, 106, 109, 112, 114, 115, 117, 136, 138, 138, 139, 143, 144, 145, 150, 154, 155, 164, 175, 176, 180, 186, 187, 189, 191, 194, 195, 207, 207, 223, 226, 230, 234, 235, 236, 244, 245, 246, 246, 250, 253, 255, 257, 276, 276, 277, 279, 279, 282, 288, 292, 293, 297, 306, 306, 367, 367, 369, 374, 416, 416, 475, 475, 475, 514, 519, 528, 605, 611, 613, 627, 628, 633, 646, 651, 653, 661, 664, 667, 708, 713, 715, 721, 733, 743, 744, 748, 750, 758, 758, 773], "q = (1/2, 1/2, 1/2)": [33, 33, 33, 33, 42, 42, 42, 42, 51, 51, 51, 51, 57, 57, 57, 57, 70, 70, 70, 70, 80, 80, 80, 80, 89, 89, 89, 89, 101, 101, 101, 101, 116, 116, 116, 116, 138, 138, 138, 138, 147, 147, 147, 147, 167, 167, 167, 167, 172, 172, 172, 172, 194, 194, 194, 194, 223, 223, 223, 223, 227, 227, 227, 227, 246, 246, 246, 246, 257, 257, 257, 257, 275, 275, 275, 275, 285, 285, 285, 285, 303, 303, 303, 303, 369, 369, 369, 369, 436, 436, 436, 436, 513, 513, 513, 513, 617, 617, 617, 617, 639, 639, 639, 639, 660, 660, 660, 660, 713, 713, 713, 713, 743, 743, 743, 743, 761, 761, 761, 761], "q = (0, 1/2, 1/2)": [34, 34, 39, 39, 42, 42, 44, 44, 47, 47, 52, 52, 55, 55, 60, 60, 60, 60, 68, 68, 74, 74, 78, 78, 86, 86, 97, 97, 104, 104, 109, 109, 113, 113, 116, 116, 136, 136, 138, 138, 144, 144, 149, 149, 158, 158, 162, 162, 182, 182, 183, 183, 188, 188, 196, 196, 207, 207, 224, 224, 230, 230, 240, 240, 241, 241, 247, 247, 252, 252, 256, 256, 275, 275, 278, 278, 286, 286, 288, 288, 296, 296, 306, 306, 368, 368, 371, 371, 416, 416, 477, 477, 491, 491, 519, 519, 612, 612, 622, 622, 640, 640, 640, 640, 654, 654, 666, 666, 711, 711, 716, 716, 737, 737, 752, 752, 753, 753, 765, 765]}, "dispersion_cm-1": {"(ζ, 0, 0)": {"ζ = 0": [-23, 0, 0, 0, 10, 28, 31, 37, 37, 46, 51, 54, 55, 58, 58, 59, 60, 61, 66, "…", 749, 750, 764, 766, 766, 780], "ζ = 1/4*": [-16, 12, 16, 20, 23, 27, 34, 38, 39, 45, 47, 51, 52, 53, 57, "…", 749, 750, 766, 766, 767, 778], "ζ = 1/2": [19, 19, 22, 22, 28, 28, 42, 42, 42, 42, 44, 44, 50, 50, 58, 58, 59, 59, 69, 69, 72, 72, 74, 74, 82, 82, 87, 87, 100, 100, 107, 107, "…", 714, 714, 739, 739, 750, 750, 766, 766, 773, 773]}, "(0, ζ, 0)": {"ζ = 0": [-23, 0, 0, 0, 10, 22, 30, 37, 37, 46, 51, 54, 55, 58, 58, 60, 60, 61, 66, "…", 749, 750, 764, 766, 780], "ζ = 1/4*": [-17, 4, 7, 27, 33, 38, 38, 39, 40, 52, 55, 56, 56, 57, 58, "…", 749, 750, 761, 762, 777], "ζ = 1/2": [33, 34, 35, 36, 39, 41, 43, 45, 49, 50, 51, 52, 52, 56, 57, "…", 748, 751, 758, 758, 773]}, "(0, 0, ζ)": {"ζ = 0": [-23, 0, 0, 0, 10, 22, 30, 37, 37, 46, 51, 54, 55, 58, 59, 59, 60, 61, "…", 749, 764, 766, 780, 780], "ζ = 1/4*": [-14, -8, 8, 20, 21, 26, 32, 34, 36, 43, 48, 54, 55, 57, 57, "…", 752, 763, 763, 780, 780], "ζ = 1/2": [5, 5, 24, 24, 28, 28, 35, 35, 39, 39, 44, 44, 57, 57, 57, 57, 62, 62, 68, 68, 69, 69, 78, 78, 84, 84, 86, 86, 93, 93, "…", 714, 714, 731, 731, 755, 755, 758, 758, 780, 780]}}, "density_of_states": {"bin_width_cm-1": 40, "percent_of_modes": [5, 13, 10, 9, 8, 8, 10, 6, 0, 3, 2, 2, 3, 1, 0, 5, 5, 3, 4, 2], "percent_imaginary": 0.5}, "mean_frequency_cm-1": null, "zero_point_energy_meV_per_atom": null, "vibrational_entropy_J_per_K_mol_atoms": null, "isochoric_heat_capacity_J_per_K_mol_atoms": null}, "ground_state": {"method": "r²SCAN+rVV10", "program": "our DFT code", "energy_above_hull_meV_per_atom": 0, "magnetic_order": "none"}, "notes_on_the_results": {"notes": ["There are imaginary modes at 1 of the 8 wavevectors that were calculated. The lowest calculated mode is 23i cm⁻¹ at Γ. It has 97% of its kinetic energy on F. F moves furthest. So the crystal would probably distort at 0 K, unless zero-point motion prevents it. Heat can make such a structure stable, which harmonic phonons can't show.", "The optical frequencies at Γ are without the shift of the longitudinal modes, which takes none above the highest.", "The sums over the modes don't count as values, since they need every mode to be real. With every imaginary mode, which is 0.5% of all, taken as a real one of the same size, the sums over the zone give a mean frequency of 290 cm⁻¹, a zero-point energy of 54.0 meV per atom, and at 298 K an entropy of 28.9 and a heat capacity of 20.3 J/(K·mol of atoms). The lowest gap in the spectrum runs from 307 to 367 cm⁻¹.", "The remaining notes are on the crystal's structure and ground state.", "Its volume ends 7% smaller than in the measured structure from which it began. The calculation leaves out thermal and zero-point expansion."]}, "run_times": {"this_property": ["Our DFT code, r²SCAN+rVV10 single point (40 atoms, 16 k-points): 26 s on 4 vCPUs (Intel Xeon).", "Our DFT code, r²SCAN+rVV10 single point, 141 runs: from 7 s (40 atoms, 16 k-points) to 41 s (80 atoms, 8 k-points) on 16 vCPUs, summing to 39 min.", "Our DFT code, r²SCAN DFPT permittivity and Born charges with their ground state (40 atoms, 16 k-points, further k-points of its own for the field's response): 97 s on 16 vCPUs (Intel Xeon).", "phonopy, phonon spectrum and thermal properties from given force constants (40 atoms): 11 s on 4 vCPUs (AMD EPYC).", "phonopy, phonon density of states from given force constants (40 atoms): 4 s on 4 vCPUs (AMD EPYC).", "phonopy, phonon dispersion from given force constants (40 atoms): 2 s on 4 vCPUs (AMD EPYC).", "Together these used 11 vCPU-hours."]}}